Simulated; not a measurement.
{"formula": "Rb2NiF6", "space_group": "Fm-3m", "property": "spin–orbit splittings at the band edges", "method": {"name": "r²SCAN with spin–orbit coupling", "program": "dft", "known_error": "In our tests on 11 semiconductors with no atom heavier than tellurium, r²SCAN's split-off energies were typically 5% under the measured ones (in Carrier and Wei, arXiv:cond-mat/0403409), while its gaps are usually too narrow, and its spin splittings have had only one test against measurement (Sakano et al., arXiv:1205.3005)."}, "notes": ["The bands, and so the gap, were made self-consistent with spin–orbit coupling, with no atom moved.", "The crystal has an inversion, which with time reversal keeps every level twofold, so no band's spins are split.", "The remaining notes are on the crystal's structure and ground state.", "In a compound of low-spin Fe, Co or Ni without moments, the gap in r²SCAN+U can be too wide as well as too narrow."], "values": {"r²SCAN_gap_without_the_coupling_eV": 2.6, "r²SCAN_gap_with_the_coupling_eV": 2.55, "valence_top_at": "X", "conduction_bottom_at": "X", "valence_spin_splitting_meV": 0, "valence_spin_splitting_coefficient_α_eV_Å": 0, "conduction_spin_splitting_meV": 0, "conduction_spin_splitting_coefficient_α_eV_Å": 0}, "structure": {"cell": {"a": 8.408}, "sites": [["Rb", "8c", 0.25, 0.25, 0.25], ["Ni", "4a", 0, 0, 0], ["F", "24e", 0.2117, 0, 0]], "relaxed_in": "r²SCAN+U (U = 2.4 eV on Ni)", "starting_structure": "a measured one from the Crystallography Open Database"}, "ground_state": {"method": "r²SCAN+U", "program": "dft", "energy_above_hull_meV_per_atom": 0, "magnetic_order": "none"}, "notes_on_the_results": {"notes": ["Without the coupling, neither edge is a threefold level that lies clear of the other bands, so no split-off energy is given."]}, "run_times": {"this_property": ["r²SCAN single point, 2 runs (9 atoms): 5 s (4×4×4 k-mesh) and 5 s (7×7×7 k-mesh) on 4 vCPUs (AMD EPYC).", "r²SCAN single point with band energies, 3 runs (9 atoms, 4×4×4 k-mesh): from 4 s to 5 s (both of those: bands at 11 k-points) on 4 vCPUs (AMD EPYC), summing to 14 s.", "r²SCAN+SOC single point with band energies (9 atoms, 4×4×4 k-mesh, with a search for the band edges over many further k-points): 8 s on 16 vCPUs (AMD EPYC).", "Together these used 3.7 vCPU-minutes."]}}